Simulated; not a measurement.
{"formula": "ZrO2", "space_group": "P4_2/nmc", "property": "a dopant's or impurity's charge states, levels and formation energy", "of": {"defect": "Si on O's site"}, "series": ["Guests on O's site in ZrO2 (P4_2/nmc)", "Si on O's site in different crystals"], "results": {"r²SCAN": {"method": {"name": "r²SCAN supercell at one k-point, searched from several starting structures in PBEsol, corrected for its size, and set against HSE06's band edges, with the energies of the states that are stable or nearly so from a larger supercell of 144 atoms", "program": "VASP 6.6.1 for the supercells and the alignment of the band edges, and our DFT code for the host's permittivities, gap in HSE06 and competing phases, with our own scripts for the search, the relaxations and the size correction", "known_error": "As it's run here, against 16 measured levels of s and p elements on a site (12 in Si or Ge), this method was 0.09 eV off on average, or 7% of the gap (34% at worst), where guessing mid-gap is 31% off. That passed our mark. It gave no value for 2 more. The tests of the method as it's run here weren't blind: the calculation, and our rules for which values count, were refined after results on those cases had been seen, though nothing was fitted to them. Formation energies were checked only for 8 interstitial 3d metals in Si, and were 0.43 eV (16%) from measured ones on average, and mostly too low.", "formation_energies": "They are VASP's, all lowered by 0.36 eV, which is our DFT code's difference from it on single points at a charge of +6, each with its own elements. That is because VASP's PAW files here are lighter. At a charge of −2 the shifted energy still lies about 0.11 eV below our DFT code's. The codes' difference can change with the guest's valence and bonds, so at another charge most of that shift may not apply."}, "values": {"host_band_gap_in_HSE06_eV": 5.71, "stable_charges": null, "transition_levels": [{"charges": "+6/+4", "above_valence_band_eV": 4.41, "below_conduction_band_eV": 1.3}, {"charges": "+4/-2", "above_valence_band_eV": null, "below_conduction_band_eV": null}, {"charges": "-2/-3", "above_valence_band_eV": null, "below_conduction_band_eV": null}, {"charges": "-3/-4", "above_valence_band_eV": 5.21, "below_conduction_band_eV": 0.5}], "formation_energy_with_fermi_level_at_valence_band_top_eV": {"+6": -20.85, "+5": -15.55, "+4": -12.02, "+2": -2.37, "+1": 2.2, "0": 6.53, "-1": 11.39, "-2": null, "-3": 20.63, "-4": 25.84}, "formation_energy_with_fermi_level_in_mid_gap_eV": -3.72, "growth_for_these_energies": {"favours_the_defect": "most", "chemical_potentials_from_elements_at_0_K_eV": {"Si": -0.1, "O": -4.64}, "in_equilibrium_with": ["solid ZrSi from the Materials Project", "solid ZrSiO₄ from the Materials Project"]}, "unpaired_electrons": {"+6": 0, "+4": 0, "-2": 0, "-3": 1, "-4": 0}}, "bader_charges": {"method": "Bader's partition of r²SCAN's density in our DFT code, on VASP's structures and spins, in units of e. They are usually much smaller than formal charges.", "by_the_cell's_charge": {"+6": {"guest": 3.32, "atom_that_it_replaces": -1.35, "nearest_neighbours": [{"element": "O", "count": 6, "mean_charge": -1.47, "in_the_perfect_crystal": -1.35}]}, "+4": {"guest": 2.02, "atom_that_it_replaces": -1.35, "nearest_neighbours": [{"element": "O", "count": 3, "mean_charge": -1.51, "in_the_perfect_crystal": -1.35}]}, "−2": {"guest": -1.22, "atom_that_it_replaces": -1.35, "nearest_neighbours": [{"element": "Zr", "count": 4, "mean_charge": 2.35, "in_the_perfect_crystal": 2.7}, {"element": "O", "count": 4, "mean_charge": -1.34, "in_the_perfect_crystal": -1.35}]}, "−3": {"guest": -1.26, "atom_that_it_replaces": -1.35, "nearest_neighbours": [{"element": "Zr", "count": 4, "mean_charge": 2.26, "in_the_perfect_crystal": 2.7}, {"element": "O", "count": 4, "mean_charge": -1.35, "in_the_perfect_crystal": -1.35}]}, "−4": {"guest": -1.3, "atom_that_it_replaces": -1.35, "nearest_neighbours": [{"element": "Zr", "count": 4, "mean_charge": 2.19, "in_the_perfect_crystal": 2.7}, {"element": "O", "count": 5, "mean_charge": -1.36, "in_the_perfect_crystal": -1.35}]}}}, "second_code": {"method": "Our DFT code repeated the stable states in r²SCAN as single points on VASP's structures and spins, with its own PAW files and its own energies of the elements. It then searched each for a lower electronic state, with the spin free and the atoms held. The structures, the band edges, any change in a larger supercell and any hydrogen-like estimate are taken from the first calculation, so those aren't checked.", "levels_above_valence_band": {"(+6/+4)": {"VASP_eV": 4.41, "dft_eV": 4.46, "difference_as_percent_of_the_gap": 0.8}, "(−3/−4)": {"VASP_eV": 5.21, "dft_eV": 5.18, "difference_as_percent_of_the_gap": -0.6}}, "formation_energy_from_the_elements_in_mid_gap": {"dft_eV": 0.82, "difference_as_percent": -30.4}, "search_by_charge": {"+6": "It found no state more than 0.05 eV lower.", "+4": "It found no state more than 0.05 eV lower.", "−2": "It found no state more than 0.05 eV lower.", "−3": "It found no state more than 0.05 eV lower.", "−4": "It found no state more than 0.05 eV lower."}}, "g0w0": {"method": "Our DFT code ran G₀W₀ from r²SCAN, without spin–orbit coupling, on the host's own cell, with a k-mesh of 4×4×3, and on the defect's closed shells, with the supercell's 60 sites and one k-point. A closed shell's quasiparticle gives the level with the atoms held, and our own code corrects that for the cell's size, taking its charge as a point. VASP's energy of the relaxation that follows is added where an electron leaves, and subtracted where one arrives. A level that takes several electrons at once is the mean of its steps. These levels weren't converged in the cell's size or checked against measurements, and a d or f level can depend strongly on the functional from which G₀W₀ starts.", "host's_gap_eV": 6.01, "levels": {"(−3/−4)": {"r²SCAN's_level_as_percent_of_HSE06's_gap": 91, "G₀W₀'s_level_above_its_valence_band_eV": 5.33, "as_percent_of_its_gap": 89, "steps": [{"from_charge": -4, "to_charge": -3, "G₀W₀'s_level_with_the_atoms_held_eV": 4.39, "r²SCAN's_relaxation_energy_eV": 0.57, "change_in_a_larger_supercell_eV": 0.37}]}}}}, "HSE06": {"method": {"name": "HSE06 supercell at one k-point, with the atoms relaxed from where r²SCAN left them after a search in PBEsol, and corrected for its size, with r²SCAN's changes of energy in a larger supercell of 144 atoms", "program": "Our DFT code, after the semilocal runs in VASP 6.6.1, with our own scripts for the search, the relaxations and the size correction", "known_error": "As it's run here, against 18 measured levels of s and p elements on a site (13 in Si or Ge), this method was 0.08 eV off on average, or 9% of the gap (36% at worst), and mostly too high, where guessing mid-gap is 32% off. That passed our mark. The tests of the method as it's run here weren't blind: the calculation, and our rules for which values count, were refined after results on those cases had been seen, though nothing was fitted to them."}, "values": {"host_band_gap_eV": 5.71, "stable_charges": null, "transition_levels": [{"charges": "+6/+4", "above_valence_band_eV": 4.53, "below_conduction_band_eV": 1.18}, {"charges": "+4/-2", "above_valence_band_eV": null, "below_conduction_band_eV": null}, {"charges": "-2/-4", "above_valence_band_eV": null, "below_conduction_band_eV": null}]}}, "DD-RSH-CAM": {"method": {"name": "DD-RSH-CAM supercell at one k-point, with the atoms relaxed from where r²SCAN left them after a search in PBEsol, and corrected for its size, with r²SCAN's changes of energy in a larger supercell of 144 atoms", "program": "Our DFT code, after the semilocal runs in VASP 6.6.1, with our own scripts for the search, the relaxations and the size correction", "known_error": "As it's run here, against 16 measured levels of s and p elements on a site (13 in Si or Ge), this method was 0.10 eV off on average, or 10% of the gap (42% at worst), and mostly too high, where guessing mid-gap is 31% off. That passed our mark. It gave no value for 2 more. The tests of the method as it's run here weren't blind: the calculation, and our rules for which values count, were refined after results on those cases had been seen, though nothing was fitted to them."}, "values": {"host_band_gap_eV": 6.64, "stable_charges": null, "transition_levels": [{"charges": "+6/+4", "above_valence_band_eV": 5.15, "below_conduction_band_eV": 1.48}, {"charges": "+4/-2", "above_valence_band_eV": null, "below_conduction_band_eV": null}, {"charges": "-2/-4", "above_valence_band_eV": null, "below_conduction_band_eV": null}]}}}, "formation_energy_from_the_elements_in_mid_gap": {"about": "The guest comes from its element at 0 K, and any atom that it replaces returns to its own, so no compound limits their chemical potentials. The Fermi level is in the middle of HSE06's gap, and each method has its own lowest charge there. The elements have r²SCAN's structures and magnetic orders in each method, but for weak moments and moves worth under 0.05 eV, and any change that r²SCAN found in a larger supercell is added in each. Unless it's noted otherwise, the r²SCAN and rev-vdW-DF2 values are VASP's, shifted by our DFT code's difference from it on single points in r²SCAN. The HSE06 value comes from the same code and supercells as its levels, with no dispersion forces. The rev-vdW-DF2 value comes from single points in VASP on r²SCAN's structures and spins, at each charge within 0.5 eV of the lowest in r²SCAN. HSE06's and rev-vdW-DF2's formation energies haven't been checked against measurements. The shift of VASP's values is 0.36 eV downwards.", "r²SCAN": {"program": "VASP, shifted towards our DFT code", "charge": 6, "energy_eV": 0.82}, "HSE06": {"program": "our DFT code", "charge": 6, "energy_eV": 0.12, "by_charge_with_fermi_level_at_valence_band_top_eV": {"+6": -17.0, "+4": -7.95}}, "rev-vdW-DF2": {"program": "VASP, shifted towards our DFT code", "charge": 6, "energy_eV": 1.53}, "agreement": {"on_the_sign": "they agree", "spread_eV": 1.41, "spread_as_percent_of_the_mean_size": 171}}, "explaining_quantities": {"about": "These are for the first supercell, and the charges that came out stable, except those whose energy is only an estimate. Each functional relaxes from the last one's structure, and stops once it's predicted to gain under 8 meV more (16 in r²SCAN, after its first step), so distances may be a few hundredths of an Å off its own minimum, or still the last one's. One k-point can split bonds that should be equal, by as much as 6% for a soft centre in a narrow gap, and so a splitting of that size doesn't show a real distortion. A guest's move off its site may be false too. Orbitals are Kohn–Sham ones at the supercell's one k-point, which misses the band edges, and count from that functional's own valence-band top with no correction for the cell's charge, so they aren't transition levels. The nearest atoms needn't all be bonded.", "host_band_edges_on_r²SCAN's_structure_with_the_mean_potentials_aligned": {"r²SCAN": {"valence_band_top_eV": 0.0, "conduction_band_bottom_eV": 4.59}, "HSE06": {"valence_band_top_eV": -0.72, "conduction_band_bottom_eV": 4.99}}, "host_static_permittivity_in_r²SCAN_principal_values": [18.0, 76.2, 76.2], "r²SCAN": {"moments_and_shares": "within VASP's atomic spheres", "nearest_atoms_of_the_replaced_atom_Å": {"Zr": [2.08, 2.08, 2.39, 2.39]}, "by_charge": {"+6": {"is_settled": false, "nearest_atoms_Å": {"O": [1.75, 1.79, 1.8, 1.82, 1.84]}, "guest_off_its_site_Å": 2.49, "largest_move_of_a_host_atom_Å": 1.04, "the_cell's_moment_μB": 0, "highest_filled_orbital": {"eV": 0.08, "percent_on_the_guest": 0}, "lowest_empty_orbital": {"eV": 4.6, "percent_on_the_guest": 0}}, "+4": {"is_settled": false, "nearest_atoms_Å": {"O": [1.71, 2.25]}, "guest_off_its_site_Å": 1.82, "largest_move_of_a_host_atom_Å": 0.52, "the_cell's_moment_μB": 0, "highest_filled_orbital": {"eV": 1.8, "percent_on_the_guest": 21}, "lowest_empty_orbital": {"eV": 4.57, "percent_on_the_guest": 0}}, "-2": {"is_settled": false, "nearest_atoms_Å": {"Zr": [2.43, 2.43, 2.45, 2.67], "O": [2.74, 2.77, 2.8, 2.95, 3.02]}, "guest_off_its_site_Å": 0.56, "largest_move_of_a_host_atom_Å": 0.66, "the_cell's_moment_μB": 0, "highest_filled_orbital": {"eV": 2.66, "percent_on_the_guest": 29}, "lowest_empty_orbital": {"eV": 4.44, "percent_on_the_guest": 1}}, "-3": {"is_settled": false, "nearest_atoms_Å": {"Zr": [2.43, 2.44, 2.44, 2.6], "O": [2.69, 2.73, 2.81, 2.95, 3.0]}, "guest_off_its_site_Å": 0.57, "largest_move_of_a_host_atom_Å": 0.76, "the_cell's_moment_μB": 1, "moment_on_the_guest_μB": 0.01, "highest_filled_orbital": {"eV": 4.0, "percent_on_the_guest": 4}, "lowest_empty_orbital": {"eV": 4.38, "percent_on_the_guest": 3}}, "-4": {"is_settled": false, "nearest_atoms_Å": {"Zr": [2.42, 2.43, 2.45, 2.62], "O": [2.67, 2.79, 2.81, 2.91, 2.92]}, "guest_off_its_site_Å": 0.67, "largest_move_of_a_host_atom_Å": 0.83, "the_cell's_moment_μB": 0, "highest_filled_orbital": {"eV": 3.57, "percent_on_the_guest": 7}, "lowest_empty_orbital": {"eV": 4.45, "percent_on_the_guest": 1}}}}, "HSE06": {"moments_and_shares": "Hirshfeld's and Voronoi's, in our DFT code", "nearest_atoms_of_the_replaced_atom_Å": {"Zr": [2.07, 2.07, 2.4, 2.4]}, "by_charge": {"+6": {"is_settled": false, "nearest_atoms_Å": {"O": [1.78, 1.79, 1.82, 1.85]}, "guest_off_its_site_Å": 2.51, "largest_move_of_a_host_atom_Å": 1.01, "the_cell's_moment_μB": 0, "highest_filled_orbital": {"eV": 0.06, "percent_on_the_guest": 0}, "lowest_empty_orbital": {"eV": 5.75, "percent_on_the_guest": 0}}, "+4": {"is_settled": false, "nearest_atoms_Å": {"O": [1.7, 2.28]}, "guest_off_its_site_Å": 1.83, "largest_move_of_a_host_atom_Å": 0.52, "the_cell's_moment_μB": 0, "highest_filled_orbital": {"eV": 2.08, "percent_on_the_guest": 32}, "lowest_empty_orbital": {"eV": 5.7, "percent_on_the_guest": 2}}, "-2": {"is_settled": false, "nearest_atoms_Å": {"Zr": [2.44, 2.45, 2.47, 2.69], "O": [2.74, 2.76, 2.8, 2.95, 3.01, 3.03]}, "guest_off_its_site_Å": 0.56, "largest_move_of_a_host_atom_Å": 0.65, "the_cell's_moment_μB": 0, "highest_filled_orbital": {"eV": 3.19, "percent_on_the_guest": 41}, "lowest_empty_orbital": {"eV": 5.5, "percent_on_the_guest": 7}}, "-4": {"is_settled": false, "nearest_atoms_Å": {"Zr": [2.42, 2.44, 2.46, 2.62], "O": [2.66, 2.77, 2.81, 2.91, 2.92]}, "guest_off_its_site_Å": 0.69, "largest_move_of_a_host_atom_Å": 0.81, "the_cell's_moment_μB": 0, "highest_filled_orbital": {"eV": 4.07, "percent_on_the_guest": 11}, "lowest_empty_orbital": {"eV": 5.48, "percent_on_the_guest": 6}}}}, "DD-RSH-CAM": {"moments_and_shares": "Hirshfeld's and Voronoi's, in our DFT code", "nearest_atoms_of_the_replaced_atom_Å": {"Zr": [2.06, 2.06, 2.41, 2.41]}, "by_charge": {"+6": {"is_settled": false, "nearest_atoms_Å": {"O": [1.77, 1.78, 1.79, 1.83]}, "guest_off_its_site_Å": 2.52, "largest_move_of_a_host_atom_Å": 1.0, "the_cell's_moment_μB": 0, "highest_filled_orbital": {"eV": 0.06, "percent_on_the_guest": 0}, "lowest_empty_orbital": {"eV": 6.65, "percent_on_the_guest": 0}}, "+4": {"is_settled": false, "nearest_atoms_Å": {"O": [1.67, 2.33]}, "guest_off_its_site_Å": 1.85, "largest_move_of_a_host_atom_Å": 0.51, "the_cell's_moment_μB": 0, "highest_filled_orbital": {"eV": 2.31, "percent_on_the_guest": 33}, "lowest_empty_orbital": {"eV": 6.6, "percent_on_the_guest": 2}}, "-2": {"is_settled": false, "nearest_atoms_Å": {"Zr": [2.45, 2.46, 2.49, 2.71], "O": [2.75, 2.77, 2.81, 2.96, 3.02, 3.04]}, "guest_off_its_site_Å": 0.58, "largest_move_of_a_host_atom_Å": 0.65, "the_cell's_moment_μB": 0, "highest_filled_orbital": {"eV": 3.5, "percent_on_the_guest": 42}, "lowest_empty_orbital": {"eV": 6.39, "percent_on_the_guest": 7}}, "-4": {"is_settled": false, "nearest_atoms_Å": {"Zr": [2.42, 2.46, 2.47, 2.63], "O": [2.66, 2.77, 2.81, 2.92, 2.93]}, "guest_off_its_site_Å": 0.7, "largest_move_of_a_host_atom_Å": 0.79, "the_cell's_moment_μB": 0, "highest_filled_orbital": {"eV": 4.44, "percent_on_the_guest": 11}, "lowest_empty_orbital": {"eV": 6.35, "percent_on_the_guest": 6}}}}}, "structure": {"host": {"relaxed_in": "r²SCAN", "relaxed_by": "our DFT code", "origin_choice": 2, "cell": {"a": 3.601, "c": 5.227}, "sites": [["Zr", "2a", 0.75, 0.25, 0.75], ["O", "4d", 0.25, 0.25, 0.0532]], "starting_structure": "a calculated one from the Materials Project"}, "defect_in_r²SCAN": {"supercell_vectors_Å": [[3.601, 7.202, -5.227], [3.601, 7.202, 5.227], [7.202, -3.601, -5.227]], "the_16_nearest_atoms_from_the_guest_by_charge_Å": {"+6, not settled": [["O", 0.03, -1.66, -0.5], ["O", -0.01, 1.71, 0.36], ["O", -1.28, -0.19, 1.24], ["O", 1.3, -0.18, 1.23], ["O", 1.32, 0.33, -1.21], ["O", -1.38, 0.26, -1.2], ["Zr", 2.04, 1.7, 0.39], ["Zr", -2.05, 1.69, 0.44], ["Zr", -0.03, -0.24, -2.72], ["Zr", -1.75, -2.24, 0.57], ["Zr", 1.85, -2.2, 0.55], ["O", 0.02, -2.23, 2.0], ["Zr", -0.01, -0.42, 3.14], ["O", -1.72, 3.26, -1.02], ["O", 1.81, 3.33, -1.0], ["O", -0.03, 1.57, -3.63]], "+4, not settled": [["O", -1.53, -0.05, -0.72], ["O", -0.21, 1.34, 1.04], ["O", -0.2, -1.37, 1.02], ["O", 0.11, 1.7, -1.46], ["O", 0.19, -1.78, -1.53], ["O", 1.69, 0.02, 1.88], ["Zr", 1.76, 1.91, 0.31], ["Zr", 1.72, -1.95, 0.19], ["Zr", -0.19, -0.04, -2.69], ["O", -2.12, -0.02, 1.82], ["Zr", -2.19, 1.8, 0.29], ["Zr", -2.17, -1.89, 0.36], ["Zr", -0.18, -0.01, 2.94], ["O", 3.21, 1.58, -1.2], ["O", 1.68, 0.07, -3.42], ["O", 3.31, -1.71, -1.25]], "-2, not settled": [["Zr", 0.77, -2.08, 0.98], ["Zr", 0.82, 2.02, 1.08], ["Zr", -1.31, -0.02, -2.06], ["Zr", 2.18, 0.0, -1.55], ["O", -1.8, -1.84, -0.96], ["O", 0.67, 0.32, 2.66], ["O", -1.84, 1.84, -1.03], ["O", 0.61, -0.01, -2.88], ["O", -1.17, -2.07, 1.86], ["O", -1.22, 2.11, 1.81], ["O", 2.35, -1.89, -0.59], ["O", 2.4, 1.86, -0.56], ["O", -3.39, 0.02, -0.1], ["Zr", -2.92, -1.77, 0.82], ["Zr", -2.95, 1.82, 0.83], ["O", 0.45, 3.56, -0.22]], "-3, not settled": [["Zr", 1.27, 0.06, -2.07], ["Zr", -0.91, -1.95, 1.14], ["Zr", -0.72, 2.03, 1.15], ["Zr", -2.19, 0.13, -1.41], ["O", 1.79, 1.81, -0.87], ["O", -0.69, -0.13, 2.64], ["O", 1.87, -1.81, -1.06], ["O", -0.68, 0.06, -2.87], ["O", 1.17, -2.17, 1.71], ["O", 1.24, 2.03, 2.02], ["O", -2.34, 2.04, -0.4], ["O", -2.53, -1.82, -0.5], ["O", 3.39, 0.05, 0.01], ["Zr", 2.92, -1.77, 0.85], ["O", -0.46, -3.5, -0.19], ["Zr", 2.98, 1.86, 0.85]], "-4, not settled": [["Zr", 1.22, 0.06, -2.09], ["Zr", -0.84, 1.93, 1.21], ["Zr", -1.05, -1.87, 1.19], ["Zr", -2.26, 0.16, -1.3], ["O", 1.77, 1.79, -0.9], ["O", 1.83, -1.81, -1.07], ["O", -0.78, -0.07, 2.7], ["O", -0.77, 0.06, -2.8], ["O", 1.07, -2.13, 1.69], ["O", 1.13, 2.03, 2.06], ["O", -2.4, 2.08, -0.34], ["O", -2.63, -1.8, -0.47], ["O", 3.34, 0.0, 0.07], ["O", -0.55, -3.43, -0.17], ["Zr", 2.86, 1.82, 0.88], ["Zr", 2.86, -1.85, 0.88]]}}}, "notes": {"on all the methods": ["Charges from +6 to −4 were calculated, in a supercell of 60 atoms whose images lie 9.6 Å apart. There, at one mean-value k-point, away from Γ, VASP relaxed 170 defect structures with PBEsol, and then, with r²SCAN, the best at each charge that the defect held. A relaxation stops, often at its first step in the second functional, once it is predicted to gain under 4 meV more in the first or 8 meV in the second (16 after its first step), and that gain is counted. One that runs out of steps may have up to 50 meV left. The size correction (after Kumagai and Oba) uses a static permittivity of 18 to 76 by axis. Of the structures in PBEsol, 84 began from random distortions, at charges of +6, +4, 0, −1, −2, −3 and −4, and nine of these came to no usable end. Where PBEsol left other forms near the best there, the lowest few were relaxed in r²SCAN too. Last, 18 in PBEsol began from the best structure of a nearby charge, which led to a lower state at a charge of +3, +2 and +1. That stage, with its finds carried to nearby charges, lowered the first supercell's own state by 0.06 eV at +4, 0.10 eV at +3, 0.62 eV at +2, 0.42 eV at +1 and 0.15 eV at 0. Since the first supercell's size can decide between close structures, one more of them, at a charge of −4, was relaxed in r²SCAN in a larger one too. No clearly lower state came of that.", "At a charge of +6 it has moved so far that it is really an interstitial beside a vacancy.", "Only the nearest neighbours are listed, so longer bonds may be left out.", "Every value leaves out spin–orbit coupling, which in r²SCAN hardly changes the host's gap.", "The host was relaxed with its symmetry kept. On a coarser k-mesh that both codes took, VASP's gap with the supercell's PAW files differs from our DFT code's in HSE06 by +0.002 eV (+0.0%), and in DD-RSH-CAM by +0.007 eV (+0.1%).", "DD-RSH-CAM's share of exact exchange comes from the electronic permittivity in r²SCAN, and wasn't made self-consistent. Fitted to the screening in the random-phase approximation on r²SCAN's bands, its inverse range is 1.49 Å⁻¹.", "The search can still miss a lower structure. In 91 settled defects of a random sample, twelve further random starting structures at each charge that they held lowered the least energy at some Fermi level by over 0.1 eV in 11, in r²SCAN's first supercell. The median of those falls was 0.4 eV (17% of the gap), and the largest 1.9 eV. Counting unstable charges too, 27 of 424 states fell by over 0.1 eV. This record's values include no such further random structures.", "At a charge of +4, +3, +1 and 0, the search's last stage replaced its earlier state, for a gain of under 0.5 eV. That earlier state could still be the lower in a larger supercell or a hybrid.", "To scale any error here, 0.1 eV is 1.8% of this crystal's gap in HSE06. The tests and other runs of ours that the methods' notes cite mostly used earlier builds of the programs."], "on r²SCAN": ["Aligned by the mean electrostatic potential, HSE06's valence-band top lies 0.72 eV below r²SCAN's, and its conduction-band bottom 0.40 eV above r²SCAN's, whose gap is 4.59 eV with the supercell's settings. Unless it is said below, a deep level stays put while those edges move, so its depth changes by that edge's shift.", "With r²SCAN, VASP also relaxed the states that are stable or nearly so in a larger supercell, of 144 atoms whose images lie 12.7 Å apart, and corrected them likewise. That changed their energies by −0.16 eV at +6, +0.29 eV at +5, +0.05 eV at +4, −0.13 eV at +3, +0.07 eV at +3 with the electron trapped, +0.12 eV at +2, +0.10 eV at +1, −0.10 eV at 0, −0.03 eV at −1, −0.29 eV at −2, −0.37 eV at −3 and 0.00 eV at −4. The results include those changes, while the structures and the relaxation that follows a capture are the first cell's. Any other charge takes the change of the nearest one that was repeated without a trapped carrier. Counting from the valence-band top, the first cell alone gave (+6/+4) at 4.31 eV; (+4/−2) at 4.64 eV; (−2/−4) at 5.05 eV. Not all of that is settled. A still larger cell might move (+6/+4), (−3/−4) and the formation energy by up to as much again, either way.", "The level (+6/+4) takes more than one electron at once (negative U), and there the charge +5 lies 0.88 eV higher.", "At a charge of −2, it has 4 Zr at 2.43 to 2.67 Å and 4 O at 2.74 to 2.95 Å, where O had 4 Zr at 2.07 to 2.40 Å and 4 O at 2.61 Å, and lies 0.6 Å off the site. At a charge of −3, with one unpaired electron and 52% of the atoms' spin on three Zr, it has 4 Zr at 2.43 to 2.60 Å and 4 O at 2.69 to 2.95 Å, where O had 4 Zr at 2.07 to 2.40 Å and 4 O at 2.61 Å, and lies 0.6 Å off the site, and 2 O atoms have moved 0.6 to 0.8 Å away from the defect's site. At a charge of −4, it has 4 Zr at 2.42 to 2.62 Å and 5 O at 2.67 to 2.92 Å, where O had 4 Zr at 2.07 to 2.40 Å and 4 O at 2.61 Å, and lies 0.7 Å off the site, and 2 O atoms have moved 0.7 to 0.8 Å away from the defect's site.", "At a charge of 0 it or the atoms near it can rearrange, but the best such structure that was found misses being stable by 0.23 eV where it comes nearest: it has 2 O at 1.83 to 2.23 Å and 1 Zr at 2.54 Å, where O had 4 Zr at 2.07 to 2.40 Å (of which 3 Zr are now 2.58 to 4.09 Å away), and lies 1.5 Å off the site, and one O atom has moved 0.8 Å away from the defect's site.", "The following capture's numbers are only for information, and aren't settled, since one of its two states is never stable. At a charge of +3 the defect can capture a hole from the valence-band top, which frees 4.96 eV. The atoms then move, by 3.0 amu^½ Å in mass-weighted distance, and give 1.06 eV to phonons, so the emission peaks at 3.91 eV. Of that relaxation, 0.39 eV is the correction for the cell's size, mostly for the ions' polarisation beyond it. The motion and its forces are only those within the cell. By the forces that set off that motion, the phonons' mean energy is 55 meV, and so the Huang–Rhys factor is 19. That makes the band 0.57 eV wide at half its height in the cold, and 0.64 eV at 300 K. The two states' parabolas cross 3.6 eV up, which is the classical barrier to capture without light. Any error in HSE06's gap passes into these energies. This capture is at the level (+4/+3), 4.96 eV above the valence-band top and 0.75 eV below the conduction-band bottom. That isn't among the levels above, since the state at a charge of +3 misses being stable by 0.38 eV where it comes nearest. In that state the electron traps itself. 44% of its orbital is on one Zr, with 21% in all on two more Zr nearby. The first Zr's 7 bonds to O, of 2.06 to 2.60 Å, change by between −0.15 and +0.14 Å. The Zr moves 0.20 Å relative to those neighbours.", "At a charge of +6 at least one starting structure didn't settle, or moved atoms too far out for this cell, and is left out. At a charge of −2 the search's last stage found a form 0.2 eV lower in PBEsol. It isn't counted, since it moved atoms too far out for this cell, may have distorted the crystal as a whole, or didn't settle in r²SCAN, so such a state isn't ruled out, and the energy and levels at that charge may be off by as much. At a charge of +6 the correction for the cell's size is 1.9 eV. It takes the charge as a point, and hasn't been tested here at so high a charge, so what rests on that state is less sure than usual. The search stops at a charge of −4, though the defect may have room for more electrons. So a level may be missing, and the formation energy too high where the Fermi level is high.", "At a charge of −2 a lower form was found that couldn't be counted, so its energy and levels aren't settled.", "These numbers aren't settled, and are only for information. The charges that came out stable are +6, +4, −2, −3 and −4. With the Fermi level at the valence-band top, the formation energy came out at 15.46 eV at a charge of −2. Counted from the valence-band top, the runs put the level (+4/−2) at 4.58 eV and the level (−2/−3) at 5.17 eV.", "With the Fermi level at the valence-band top, the formation energy is −7.06 eV at a charge of +3. By these runs that charge is never stable.", "O₂ is taken as no richer than at 1000 K and 1 bar, and all else is at 0 K. With the Fermi level less than 3.47 eV above the valence-band top its energy is below zero, so it would form until it had pushed the Fermi level back.", "The size correction reaches 1.9 eV in the first supercell, so the energy at a charge of +6 is less sure. HSE06 often makes so wide a gap too narrow, by a few tenths of an eV or, in the widest, by over 2 eV, so levels may lie further from one edge or both than is given, and one just inside the true gap may be missed. The edges' error also passes into the formation energies of charged states, and of those with a shallow or localised carrier.", "The chemical potentials rest on energies at 0 K in r²SCAN, by our DFT code, of the elements, the host and any competing phases, each relaxed within its symmetry and searched for lower magnetic states in small cells. Those phases were picked from lists of known and predicted crystals by earlier calculations and learned potentials' estimates, so one may have been missed. Unmeasured cells that seem to be only the host with a little of the guest weren't counted.", "Between the charges −2 and −3 this Si's Bader charge changes by only 0.04 e, so the carriers that make that difference probably lie mostly on the host's atoms.", "Between the charges −3 and −4 this Si's Bader charge changes by only 0.04 e, so the carriers that make that difference probably lie mostly on the host's atoms."], "on HSE06": ["Our DFT code then relaxed the perfect cell and twelve of the defect's structures in HSE06, on the same lattice. The perfect cell's atoms moved by up to 0.02 Å, which gained 0.02 eV, and the defect's structures were given the same moves beforehand. The valence-band top and the gap of 5.71 eV are HSE06's by our DFT code for the crystal's own cell, whose atoms were relaxed likewise, but on a k-mesh and with its symmetry kept. That hardly changed the gap.", "The study in r²SCAN has these doubts. At a charge of −2 a lower form was found that couldn't be counted, so its energy and levels aren't settled. The hybrid started only from its structures, so a level beside a charge of −2 isn't settled here either.", "At each structure's end our DFT code searched for a lower electronic state, with the net spin free. The atoms were held in that search, so it can miss a state that is lower only once they have moved. For the states that count it found none more than 0.03 eV lower.", "With r²SCAN, VASP also relaxed the states that are stable or nearly so in a larger supercell, of 144 atoms whose images lie 12.7 Å apart, and corrected them likewise. That changed their energies by −0.16 eV at +6, +0.29 eV at +5, +0.05 eV at +4, +0.07 eV at +3, +0.12 eV at +2, +0.10 eV at +1, −0.10 eV at 0, −0.03 eV at −1, −0.29 eV at −2, −0.37 eV at −3 and 0.00 eV at −4. HSE06 wasn't run in that cell, and its energies at those charges are given the same changes. A still larger cell might move a level by up to as much again, either way. Any other charge takes the change of the nearest one that was repeated without a trapped carrier. Where its own electron is spread and not trapped, that state takes the change of the one without it.", "It takes more than one electron at once (negative U), and there the charge +5 lies 0.95 eV higher. (+4/−2) isn't settled, and came out 4.62 eV above the valence-band top and 1.09 eV below the conduction-band bottom. It takes more than one electron at once (negative U), and there the charge +3 lies 0.43 eV higher, +2 lies 0.53 eV higher, +1 lies 0.58 eV higher, 0 lies 0.25 eV higher and −1 lies 0.56 eV higher. (−2/−4) isn't settled, and came out 5.23 eV above the valence-band top and 0.48 eV below the conduction-band bottom. It takes more than one electron at once, but there the charge −3 lies 0.07 eV higher, so near that a negative U isn't shown.", "Counting from the valence-band top, the study from r²SCAN's energies, in the same gap, has (+6/+4) at 4.41 eV; (+4/−2) at 4.58 eV; (−2/−3) at 5.17 eV; (−3/−4) at 5.21 eV. Not all of that study's levels are settled.", "At a charge of −2, it has 4 Zr at 2.44 to 2.69 Å and 4 O at 2.74 to 2.95 Å, where O had 4 Zr at 2.07 to 2.41 Å and 4 O at 2.61 Å, and lies 0.6 Å off the site. At a charge of −4, it has 4 Zr at 2.42 to 2.62 Å and 5 O at 2.66 to 2.92 Å, where O had 4 Zr at 2.07 to 2.41 Å and 4 O at 2.61 Å, and lies 0.7 Å off the site, and 2 O atoms have moved 0.7 to 0.8 Å away from the defect's site.", "At a charge of 0 it can rearrange, but the best such structure that was found misses being stable by 0.25 eV where it comes nearest: it has 1 O at 1.82 Å and 1 Zr at 2.55 Å, where O had 4 Zr at 2.07 to 2.41 Å (of which 3 Zr are now 2.59 to 4.08 Å away), and lies 1.5 Å off the site, and one O atom has moved 0.8 Å away from the defect's site.", "The defect's own relaxation in HSE06 gained 0.04 eV at +6, 0.04 eV at +5, 0.03 eV at +4, 0.03 eV at +3, 0.04 eV at +2, 0.03 eV at +1, 0.03 eV at 0, 0.03 eV at −1, 0.03 eV at −2, 0.04 eV at −3 and 0.05 eV at −4.", "The following capture's numbers are only for information, and aren't settled, since one of its two states isn't counted as stable. At a charge of +3 the defect can capture a hole from the valence-band top, which frees 5.05 eV. The atoms then move, by 3.3 amu^½ Å in mass-weighted distance, and give 1.20 eV to phonons, so the emission peaks at 3.85 eV. Of that relaxation, 0.38 eV is the correction for the cell's size, mostly for the ions' polarisation beyond it. The motion and its forces are only those within the cell. By the forces that set off that motion, the phonons' mean energy is 54 meV, and so the Huang–Rhys factor is 22. That makes the band 0.60 eV wide at half its height in the cold, and 0.68 eV at 300 K. The two states' parabolas cross 3.1 eV up, which is the classical barrier to capture without light. Any error in HSE06's gap passes into these energies. This capture is at the level (+4/+3), 5.05 eV above the valence-band top and 0.66 eV below the conduction-band bottom. That isn't among the levels above, since the state at a charge of +3 misses being stable by 0.43 eV where it comes nearest.", "At a charge of +6 at least one starting structure didn't settle, or moved atoms too far out for this cell, and is left out. At a charge of −2 the search's last stage found a form 0.2 eV lower in PBEsol. It isn't counted, since it moved atoms too far out for this cell, may have distorted the crystal as a whole, or didn't settle in r²SCAN, so such a state isn't ruled out, and the energy and levels at that charge may be off by as much. At a charge of +6 the correction for the cell's size is 0.9 eV. It takes the charge as a point, and hasn't been tested here at so high a charge, so what rests on that state is less sure than usual. The search stops at a charge of −4, though the defect may have room for more electrons. So a level may be missing where the Fermi level is high.", "HSE06 often makes so wide a gap too narrow, by a few tenths of an eV or, in the widest, by over 2 eV, so levels may lie further from one edge or both than is given, and one just inside the true gap may be missed."], "on DD-RSH-CAM": ["Our DFT code then relaxed the perfect cell and twelve of the defect's structures in DD-RSH-CAM, on the same lattice. The perfect cell's atoms moved by up to 0.03 Å, which gained 0.08 eV, and the defect's structures were given the same moves beforehand. The valence-band top and the gap of 6.64 eV are DD-RSH-CAM's by our DFT code for the crystal's own cell, whose atoms were relaxed likewise, but on a k-mesh and with its symmetry kept. That widened the gap by 0.03 eV. DD-RSH-CAM's share of exact exchange falls from 100% at short range to 20% at long range, which is the inverse of the crystal's electronic permittivity, and is half way between at 0.3 Å. Where a band edge is made of d levels whose shell isn't full, DD-RSH-CAM's gap can be far too wide: by 1 to 3 eV in the monoxides from MnO to NiO (Liu et al., 2020, J. Phys.: Condens. Matter 32, 015502). In our tests it is 0.7 eV too wide in TiO₂, whose shell is empty, and in LiCoO₂, whose cobalt has no moment, it is 6.5 eV where HSE06 gives 4.2.", "The study in r²SCAN has these doubts. At a charge of −2 a lower form was found that couldn't be counted, so its energy and levels aren't settled. The hybrid started only from its structures, so a level beside a charge of −2 isn't settled here either.", "At each structure's end our DFT code searched for a lower electronic state, with the net spin free. The atoms were held in that search, so it can miss a state that is lower only once they have moved. For the states that count it found none more than 0.03 eV lower.", "With r²SCAN, VASP also relaxed the states that are stable or nearly so in a larger supercell, of 144 atoms whose images lie 12.7 Å apart, and corrected them likewise. That changed their energies by −0.16 eV at +6, +0.29 eV at +5, +0.05 eV at +4, +0.07 eV at +3, +0.12 eV at +2, +0.10 eV at +1, −0.10 eV at 0, −0.03 eV at −1, −0.29 eV at −2, −0.37 eV at −3 and 0.00 eV at −4. DD-RSH-CAM wasn't run in that cell, and its energies at those charges are given the same changes. A still larger cell might move a level by up to as much again, either way. Any other charge takes the change of the nearest one that was repeated without a trapped carrier. Where its own electron is spread and not trapped, that state takes the change of the one without it.", "As the Fermi level rises through the gap, the defect's charge seems to go from +6 to +4, then −2, then −4. (+6/+4) lies 5.15 eV above the valence-band top and 1.48 eV below the conduction-band bottom. It takes more than one electron at once (negative U), and there the charge +5 lies 0.95 eV higher. (+4/−2) isn't settled, and came out 5.21 eV above the valence-band top and 1.42 eV below the conduction-band bottom. It takes more than one electron at once (negative U), and there the charge +3 lies 0.48 eV higher, +2 lies 0.64 eV higher, +1 lies 0.66 eV higher, 0 lies 0.37 eV higher and −1 lies 0.63 eV higher. (−2/−4) isn't settled, and came out 5.86 eV above the valence-band top and 0.77 eV below the conduction-band bottom. It takes more than one electron at once, but there the charge −3 lies 0.03 eV higher, so near that a negative U isn't shown.", "Counting from the valence-band top, the study from r²SCAN's energies, in HSE06's gap of 5.7 eV, has (+6/+4) at 4.41 eV; (+4/−2) at 4.58 eV; (−2/−3) at 5.17 eV; (−3/−4) at 5.21 eV. That puts (+6/+4) 1.30 eV, (+4/−2) 1.13 eV, (−2/−3) 0.54 eV and (−3/−4) 0.50 eV below HSE06's conduction-band bottom. Not all of that study's levels are settled.", "At a charge of −2, it has 4 Zr at 2.45 to 2.71 Å and 4 O at 2.75 to 2.96 Å, where O had 4 Zr at 2.06 to 2.42 Å and 4 O at 2.62 Å, and lies 0.6 Å off the site. At a charge of −4, it has 4 Zr at 2.42 to 2.63 Å and 5 O at 2.66 to 2.93 Å, where O had 4 Zr at 2.06 to 2.42 Å and 4 O at 2.62 Å, and lies 0.7 Å off the site, and 2 O atoms have moved 0.7 to 0.8 Å away from the defect's site. At a charge of +4, it has 3 O at 1.67 Å, where O had 4 Zr at 2.06 to 2.42 Å (of which 4 Zr are now 2.64 to 4.38 Å away), and lies 1.8 Å off the site.", "At a charge of 0 it can rearrange, but the best such structure that was found misses being stable by 0.37 eV where it comes nearest: it has 1 O at 1.79 Å and 1 Zr at 2.55 Å, where O had 4 Zr at 2.06 to 2.42 Å (of which 3 Zr are now 2.59 to 4.07 Å away), and lies 1.5 Å off the site, and one O atom has moved 0.8 Å away from the defect's site.", "The defect's own relaxation in DD-RSH-CAM gained 0.14 eV at +6, 0.15 eV at +5, 0.08 eV at +4, 0.07 eV at +3, 0.13 eV at +2, 0.10 eV at +1, 0.10 eV at 0, 0.12 eV at −1, 0.10 eV at −2, 0.12 eV at −3 and 0.13 eV at −4.", "The following capture's numbers are only for information, and aren't settled, since one of its two states isn't counted as stable. At a charge of +3 the defect can capture a hole from the valence-band top, which frees 5.69 eV. The atoms then move, by 3.4 amu^½ Å in mass-weighted distance, and give 1.32 eV to phonons, so the emission peaks at 4.38 eV. Of that relaxation, 0.44 eV is the correction for the cell's size, mostly for the ions' polarisation beyond it. The motion and its forces are only those within the cell. By the forces that set off that motion, the phonons' mean energy is 55 meV, and so the Huang–Rhys factor is 24. That makes the band 0.64 eV wide at half its height in the cold, and 0.72 eV at 300 K. The two states' parabolas cross 3.6 eV up, which is the classical barrier to capture without light. Any error in DD-RSH-CAM's gap passes into these energies. This capture is at the level (+4/+3), 5.69 eV above the valence-band top and 0.95 eV below the conduction-band bottom. That isn't among the levels above, since the state at a charge of +3 misses being stable by 0.48 eV where it comes nearest.", "At a charge of +6 at least one starting structure didn't settle, or moved atoms too far out for this cell, and is left out. At a charge of −2 the search's last stage found a form 0.2 eV lower in PBEsol. It isn't counted, since it moved atoms too far out for this cell, may have distorted the crystal as a whole, or didn't settle in r²SCAN, so such a state isn't ruled out, and the energy and levels at that charge may be off by as much. At a charge of +6 the correction for the cell's size is 0.9 eV. It takes the charge as a point, and hasn't been tested here at so high a charge, so what rests on that state is less sure than usual. The search stops at a charge of −4, though the defect may have room for more electrons. So a level may be missing where the Fermi level is high."]}, "run_times": ["HSE06 single point, with a search for lower states, in our DFT code, 2 runs (60 atoms): 186 to 244 s each on 8 vCPUs (AMD EPYC, Intel Xeon).", "HSE06 relaxation, with a search for lower states, in our DFT code, 13 runs (60 atoms): 112 to 1,645 s each on 8 vCPUs (AMD EPYC, Intel Xeon).", "HSE06 band edges of the host in our DFT code (6 atoms): 7 s on 16 vCPUs (AMD EPYC).", "HSE06 relaxation of the host's own cell in our DFT code (6 atoms): 18 s on 8 vCPUs (AMD EPYC).", "HSE06 band edges of the host in our DFT code (6 atoms): 16 s on 8 vCPUs (AMD EPYC).", "DD-RSH-CAM single point, with a search for lower states, in our DFT code, 2 runs (60 atoms): 250 to 276 s each on 8 vCPUs (AMD EPYC, Intel Xeon).", "DD-RSH-CAM relaxation, with a search for lower states, in our DFT code, 13 runs (60 atoms): 160 to 2,707 s each on 8 vCPUs (AMD EPYC, Intel Xeon).", "DD-RSH-CAM band edges of the host in our DFT code (6 atoms): 8 s on 16 vCPUs (AMD EPYC).", "DD-RSH-CAM relaxation of the host's own cell in our DFT code (6 atoms): 31 s on 8 vCPUs (Intel Xeon).", "DD-RSH-CAM band edges of the host in our DFT code (6 atoms): 13 s on 8 vCPUs (AMD EPYC).", "HSE06 single point of a reference in our DFT code, 2 runs (2 atoms): 10 to 11 s each on 8 vCPUs (AMD EPYC).", "r²SCAN single point, with a search for lower states, in our DFT code, 6 runs (60 atoms): 36 to 99 s each on 8 vCPUs (AMD EPYC, Intel Xeon).", "r²SCAN single point of a reference in our DFT code, 2 runs (2 atoms): 3 to 9 s each on 8 vCPUs (AMD EPYC).", "G₀W₀ of the host in our DFT code (6 atoms): 6 s on 16 vCPUs (AMD EPYC).", "G₀W₀ of a doped supercell in our DFT code, 2 runs (60 atoms): 42 to 43 s each on 16 vCPUs (AMD EPYC)."]}